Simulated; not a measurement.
{"material": "amorphous Zn₅₁Sn₂₈Ga₂₁ oxide", "family": "amorphous oxide semiconductors", "design": {"base": "Zn", "second": "Ga", "second_percent": 21, "third": "Sn", "third_percent": 28, "fourth": null, "fourth_percent": 0}, "nominal_atomic_percent": {"Ga": 8.81, "O": 58.07, "Sn": 11.74, "Zn": 21.38}, "method": "One cell of this glass, which learned potentials quenched from the melt and DFT then relaxed. One cell's values scatter about the glass's. Springs kept the hot anions from pairing. So fast a quench leaves more disorder than a real glass has, and the composition may really crystallise or unmix. VASP then calculated the cells in r²SCAN+rVV10 at one k-point, without spin. A cell counts as relaxed if no force is over 0.15 eV/Å. A learned potential proposes how the ions follow a strain or a field, and directions in which it slides are pinned. That can leave one cell's modulus a fifth too high. The moduli are Voigt's averages, an upper bound. Neighbours are counted within 1.32 times the cation's usual distance to its three nearest anions, and their means are over the cations. The mean bond length averages each kind of bond's median. The formation energy is from the elements' crystals and molecules, whose runs had their own cutoff and k-meshes, with no correction. The electrons' responses are plain r²SCAN's. ε∞ is from our DFT code, by perturbation theory on a 3×3×3 mesh, with the cells as VASP had relaxed them. The ions' part of κ is VASP's, with Born charges from a finite field at one k-point. The spectrum is VASP's, of independent electrons on a 3×3×3 mesh, with the empty bands raised by HSE06's shift. Tauc's line is fitted where α is 30,000 to 200,000 per cm, and no gap is given where it ends well below the cells' lowest transitions. The index is at 633 nm, from our DFT code's ε∞, with that spectrum's dispersion.", "check_against_measurements": {"summary": "Against measurements on dense films and bulk glasses of oxides and oxynitrides, this method's mean error, and its root-mean-square error in a change, were: density 1% low and 5% (45 cases); Young's modulus 18% low and 21% (29 cases); index 1% high and 3% (34 cases); dielectric constant κ 3% low and 37% (76 cases); Tauc gap 13% low and 23% (31 cases, and 1 with no value). Over amorphous materials of all sorts, they were 1% high and 2% for 50 bond lengths, and 1% high and 13% for 53 coordination numbers. No formation energy or thermal conductivity was compared. Those cases had ε∞ from VASP's finite field at one k-point, so the index and κ with our DFT code's ε∞ haven't been compared with measurements.", "properties": {"density": {"bar": "met", "least_change_taken_as_resolved": "12%"}, "Young's modulus": {"bar": "missed, with an error in a change of 21% (23% among films), against a bar of 11% and 64% for predicting no change", "least_change_taken_as_resolved": "26%"}, "refractive index": {"bar": "missed, with an error in a change of 4.1% among films, against a bar of 3.5% and 19% for predicting no change", "least_change_taken_as_resolved": "7%"}, "dielectric constant κ": {"bar": "missed, with an error in a change of 37% (45% among films), against a bar of 15% and 90% for predicting no change", "least_change_taken_as_resolved": "57%"}, "mean bond length": {"bar": "missed, with an error in a change of 2.7% among films, against a bar of 2% and 22% for predicting no change", "least_change_taken_as_resolved": "4%"}, "mean coordination number": {"bar": "missed, with an error in a change of 13% (15% among films), against a bar of 10% and 69% for predicting no change", "least_change_taken_as_resolved": "17%"}}}, "atoms_in_the_cell": {"Ga": 8, "O": 58, "Sn": 12, "Zn": 22}, "density_g_per_cm3": 6.044, "youngs_modulus_gpa": 119.711, "mean_coordination": 4.929, "mean_bond_length_angstrom": 2.012, "formation_energy_ev_per_atom": -1.742, "static_dielectric_constant": 14.327, "refractive_index": 2.101, "bulk_modulus_gpa": 109.814, "shear_modulus_gpa": 45.403, "electronic_dielectric_constant": 4.197, "hse06_gap_between_levels_at_gamma_ev": 2.366, "failures": [], "structure_from_the_learned_potential": {"cubic_cell_side_angstrom": 10.625, "positions_angstrom": {"Ga": [[9.962, 0.787, 0.247], [5.178, 2.387, 2.42], [9.252, 3.656, 1.784], [2.337, 9.681, 0.629], [9.964, 5.743, 4.215], [7.519, 1.944, 5.703], [4.999, 10.238, 4.471], [1.823, 2.099, 2.172]], "O": [[9.293, 4.166, 3.557], [8.976, 10.449, 1.619], [8.442, 8.889, 6.088], [1.253, 2.787, 3.866], [5.306, 6.3, 1.351], [3.221, 0.196, 4.79], [10.592, 9.562, 3.852], [9.254, 5.375, 8.366], [8.822, 7.769, 1.0], [0.944, 6.062, 3.477], [5.182, 3.066, 0.673], [3.327, 8.271, 10.149], [8.667, 1.33, 4.363], [2.056, 4.67, 6.278], [6.006, 8.876, 0.163], [3.812, 2.57, 8.452], [3.409, 10.305, 7.687], [2.76, 7.386, 7.394], [2.103, 0.304, 2.136], [10.366, 4.74, 0.626], [7.117, 3.179, 8.828], [8.737, 7.888, 9.097], [8.697, 0.082, 9.686], [3.898, 5.52, 9.464], [8.018, 2.38, 1.254], [0.513, 6.992, 10.293], [5.946, 0.806, 5.647], [0.668, 0.217, 6.417], [0.308, 8.415, 7.74], [5.781, 0.668, 2.809], [8.83, 7.112, 3.794], [4.259, 8.898, 3.19], [6.093, 3.679, 3.35], [5.118, 5.372, 6.955], [9.937, 3.061, 6.467], [5.939, 0.307, 8.407], [3.843, 0.143, 0.096], [10.41, 6.175, 5.98], [2.783, 5.552, 1.76], [7.242, 9.086, 3.325], [10.386, 2.035, 9.346], [6.905, 5.805, 9.514], [3.68, 5.655, 4.366], [2.117, 8.342, 5.136], [1.862, 8.386, 1.929], [5.507, 8.044, 8.414], [0.769, 10.214, 10.418], [3.484, 2.727, 2.97], [2.45, 2.921, 0.516], [6.206, 6.181, 4.119], [7.578, 6.488, 6.543], [4.167, 3.043, 5.916], [7.991, 5.015, 1.089], [1.53, 4.605, 8.777], [6.99, 3.693, 6.004], [5.604, 8.751, 5.703], [0.064, 2.246, 1.339], [8.335, 0.878, 6.99]], "Sn": [[5.321, 6.921, 10.092], [4.599, 9.668, 9.228], [9.074, 6.185, 10.322], [5.284, 4.523, 5.007], [0.804, 3.437, 10.197], [7.175, 7.723, 4.868], [9.31, 7.33, 7.227], [9.188, 8.779, 2.667], [1.897, 9.288, 6.887], [3.408, 4.34, 7.693], [2.071, 9.535, 3.566], [7.248, 4.834, 7.719]], "Zn": [[1.186, 6.59, 1.509], [3.886, 4.562, 0.642], [10.126, 2.715, 4.616], [6.966, 3.582, 0.066], [4.614, 1.367, 7.116], [2.863, 2.127, 4.824], [6.889, 9.995, 6.91], [10.287, 1.48, 7.508], [7.886, 9.184, 10.439], [10.523, 8.766, 9.617], [7.633, 1.362, 8.81], [3.927, 1.959, 10.218], [6.725, 5.416, 2.43], [2.001, 6.429, 5.462], [7.797, 1.022, 2.632], [5.681, 9.432, 1.952], [0.258, 4.55, 7.149], [9.655, 10.392, 5.404], [4.617, 7.384, 6.828], [4.009, 6.875, 2.791], [2.177, 6.794, 9.216], [2.285, 4.563, 3.418]]}}, "structure_relaxed_by_dft": {"cubic_cell_side_angstrom": 10.611, "positions_angstrom": {"Ga": [[9.933, 0.805, 0.257], [5.172, 2.379, 2.419], [9.243, 3.641, 1.786], [2.333, 9.671, 0.623], [9.947, 5.726, 4.22], [7.508, 1.939, 5.696], [4.985, 10.226, 4.464], [1.823, 2.099, 2.183]], "O": [[9.252, 4.156, 3.561], [8.973, 10.428, 1.621], [8.427, 8.879, 6.073], [1.245, 2.783, 3.88], [5.302, 6.279, 1.341], [3.203, 0.185, 4.799], [10.58, 9.553, 3.854], [9.249, 5.357, 8.364], [8.784, 7.745, 1.003], [0.943, 6.045, 3.475], [5.179, 3.055, 0.671], [3.317, 8.256, 10.133], [8.657, 1.322, 4.351], [2.048, 4.647, 6.27], [5.996, 8.851, 0.16], [3.788, 2.559, 8.435], [3.41, 10.293, 7.682], [2.751, 7.375, 7.38], [2.12, 0.305, 2.136], [10.378, 4.758, 0.652], [7.095, 3.175, 8.807], [8.725, 7.882, 9.078], [8.693, 0.072, 9.662], [3.908, 5.504, 9.448], [8.026, 2.344, 1.219], [0.499, 7.0, 10.264], [5.942, 0.802, 5.639], [0.681, 0.244, 6.402], [0.303, 8.432, 7.717], [5.763, 0.65, 2.808], [8.82, 7.101, 3.792], [4.236, 8.875, 3.174], [6.101, 3.67, 3.341], [5.124, 5.367, 6.949], [9.893, 3.072, 6.47], [5.931, 0.305, 8.396], [3.854, 0.141, 0.101], [10.407, 6.175, 5.982], [2.777, 5.543, 1.759], [7.236, 9.072, 3.311], [10.346, 2.07, 9.342], [6.907, 5.806, 9.489], [3.679, 5.649, 4.374], [2.102, 8.325, 5.125], [1.811, 8.378, 1.915], [5.503, 8.033, 8.389], [0.775, 10.237, 10.39], [3.483, 2.732, 2.988], [2.455, 2.921, 0.523], [6.191, 6.178, 4.101], [7.58, 6.476, 6.523], [4.171, 3.037, 5.909], [7.986, 4.992, 1.072], [1.537, 4.616, 8.77], [6.989, 3.696, 5.992], [5.588, 8.737, 5.683], [0.065, 2.253, 1.355], [8.331, 0.869, 6.986]], "Sn": [[5.318, 6.905, 10.067], [4.598, 9.649, 9.217], [9.069, 6.181, 10.308], [5.286, 4.516, 4.997], [0.811, 3.451, 10.19], [7.163, 7.711, 4.856], [9.3, 7.334, 7.214], [9.191, 8.757, 2.66], [1.901, 9.289, 6.864], [3.412, 4.334, 7.676], [2.067, 9.512, 3.554], [7.244, 4.83, 7.704]], "Zn": [[1.171, 6.564, 1.499], [3.886, 4.558, 0.641], [10.105, 2.708, 4.622], [6.956, 3.572, 0.061], [4.609, 1.361, 7.104], [2.844, 2.116, 4.841], [6.886, 9.97, 6.907], [10.271, 1.488, 7.509], [7.869, 9.17, 10.424], [10.498, 8.792, 9.592], [7.617, 1.358, 8.803], [3.926, 1.955, 10.2], [6.728, 5.402, 2.422], [1.992, 6.417, 5.464], [7.782, 1.009, 2.625], [5.673, 9.408, 1.947], [0.254, 4.542, 7.157], [9.64, 10.39, 5.406], [4.605, 7.371, 6.8], [4.014, 6.854, 2.793], [2.166, 6.778, 9.201], [2.293, 4.551, 3.427]]}}, "run_times": ["r²SCAN response to a field in our DFT code, 4 runs (98 to 100 atoms): 25 to 32 s each on one H100."]}